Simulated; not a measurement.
{"formula": "Pd4SnSb12", "space_group": "Im-3", "property": "Bader charges", "method": {"name": "r²SCAN+rVV10, with Bader's analysis of the density", "program": "our DFT code", "known_error": "In our tests on over 100 crystals, our DFT code's and VASP's mean charges of an element differed by 0.01 e in the median, and by about 0.3 e at most, in perchlorates, where our DFT code's match a calculation with all the electrons."}, "notes": ["A Bader charge is not an oxidation state: in a salt it's usually smaller, and in an alloy it also counts how the atoms share the space.", "Our own script averages the atoms' charges, and gives any maximum of the density on a bond between two like atoms of a non-metal or metalloid to those atoms.", "Electrons between the atoms, as in an electride, count as an atom's unless the density has a maximum there.", "The values leave out spin–orbit coupling."], "structure": {"cell": {"a": 9.491}, "sites": [["Pd", "8c", 0.25, 0.25, 0.25], ["Sn", "2a", 0, 0, 0], ["Sb", "24g", 0, 0.1523, 0.3408]], "relaxed_in": "r²SCAN+rVV10", "starting_structure": "a calculated one from the Alexandria database"}, "values": {"mean_charges_e": {"Pd": -0.5, "Sn": 0.28, "Sb": 0.14}, "mean_basin_volumes_Å3": {"Pd": 19.5, "Sn": 28.6, "Sb": 26.7}}, "ground_state": {"method": "r²SCAN+rVV10", "program": "our DFT code", "energy_above_hull_meV_per_atom": 69, "magnetic_order": "none"}, "run_times": {"this_property": ["Our DFT code, r²SCAN+rVV10 single point with Bader charges (17 atoms, 6×6×6 k-mesh): 18 s on 16 vCPUs (Intel Xeon)."]}}